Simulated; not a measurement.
{"formula": "BiCuO3", "space_group": "Pnma", "property": "relaxed structure and formation energy", "method": {"name": "r²SCAN", "program": "dft", "known_error": "On oxides and halides in our tests, it missed measured formation enthalpies by 0.07 eV per atom and volumes by 1% on average. Its competing phases and elements may have used one too. Put on one zero, their energies agreed within 0.13 meV per atom in nine of ten, but about one magnetic run in fifty ended in another state."}, "notes": ["A learned potential took the relaxation's first steps, and DFT finished it. No distortion of lower symmetry was looked for, except any that an order of spins or orbitals brings, so the crystal may be unstable against one.", "The values with spin–orbit coupling rest on a further run, with no atom moved. All the others leave it out. In our tests on four compounds of Pb, formation energies lay 0.12 eV per atom below measured enthalpies on average without the coupling, and 0.03 below with it.", "The hull is built from a list of measured and predicted phases of these elements, in the same method. Most of those were relaxed by a learned potential and then loosely by DFT, which in a few left the potential's cell as it was.", "In our tests the cohesive energies of 22 transition metals missed by 0.4 eV per atom on average, and a compound carries its elements' errors in proportion.", "Without spin–orbit coupling, which lowers free atoms of Tl, Pb, Bi and Po, the cohesive energy is too high.", "A label such as O1 counts that element's sites, in the structure's order.", "The formation energy is relative to rhombohedral Bi, fcc Cu and O₂ molecules.", "r²SCAN binds monovalent Cu in oxides too weakly against divalent Cu and the metal, by about 0.1 eV for each Cu atom in our test against measurement. So it makes Cu₂O unstable against CuO and Cu, though the real one is stable.", "r²SCAN puts Cu's and Ag's filled d levels too high, so such a compound's gap is typically 0.8 to 1.5 eV too narrow, and can close."], "caution": "Some of these results are doubtful; see the notes after them.", "structure": {"cell": {"a": 8.892, "b": 6.124, "c": 5.299}, "sites": [["Bi", "4c", 0.1832, 0.25, 0.5123], ["Cu", "4a", 0, 0, 0], ["O", "4c", 0.4266, 0.25, 0.6507], ["O", "8d", 0.1701, 0.4963, 0.8163]], "relaxed_in": "r²SCAN", "before_relaxation": {"source": "a calculated one from the Alexandria database", "space_group": "Pnma", "cell": {"a": 6.817, "b": 7.03, "c": 5.371}, "sites": [["Bi", "4c", 0.105, 0.25, 0.489], ["Cu", "4a", 0, 0, 0], ["O", "4c", 0.4467, 0.25, 0.621], ["O", "8d", 0.1445, 0.5419, 0.7118]]}}, "values": {"formation_energy_eV_per_atom": -0.957, "energy_above_hull_meV_per_atom": 28, "cohesive_energy_eV_per_atom": 3.9, "band_gap_eV": 0.81, "gap_is_direct": false, "least_direct_gap_eV": 0.88, "density_g_per_cm3": 7.38, "volume_Å3_per_atom": 14.43, "magnetic_order": "none", "formation_energy_with_spin_orbit_eV_per_atom": -0.869, "band_gap_with_spin_orbit_eV": 0.81, "least_direct_gap_with_spin_orbit_eV": 0.88, "dimensions_of_bonding": 3, "is_polar": false, "nearest_neighbours_Å": {"Cu–O": 1.8, "Bi–O": 2.21}, "neighbours": {"Bi": "6 O (5 at 2.21 to 2.29 and 1 at 2.90 Å)", "Cu": "4 O (2 at 1.80 and 2 at 1.85 Å) [CuO₄ square, angles 87 to 93°]", "O1": "2 Cu at 1.85 Å (112° apart) and 2 Bi at 2.29 and 2.90 Å", "O2": "1 Cu at 1.80 Å and 2 Bi at 2.21 and 2.28 Å"}, "shortest_distances_of_other_pairs_Å": {"Cu–Cu": 3.06, "Bi–Cu": 3.21}, "lowest_mixture_of_other_formulas": [{"formula": "BiCu2O4", "space_group": "I4_1/a", "share_of_atoms": 0.7, "formation_energy_eV_per_atom": -0.937, "structure_is_from": "our own calculations"}, {"formula": "BiO2", "space_group": "C2/c", "share_of_atoms": 0.3, "formation_energy_eV_per_atom": -1.1, "structure_is_from": "the Materials Project"}], "energy_above_that_mixture_meV_per_atom": 28}, "notes_on_the_results": {"notes": ["The crystal's relaxation moved far from the starting structure.", "Through its 6 O, Bi shares edges with 4 Cu, and corners with 6 Bi (Bi–O–Bi 140 to 161°). Through its 4 O, Cu shares edges with 4 Bi, and corners with 2 Cu (Cu–O–Cu 112°).", "Another structure of this formula, one from Alexandria in space group Pnma too but 13% smaller in volume, lies 37 meV per atom above the crystal.", "No lower state came from starting with parallel or opposed spins.", "The band gap is indirect, from a point near k = (0.33, 0, 0) to a point near k = (0, 0.24, 0.22). The least direct gap lies at a point near k = (0.03, 0.15, 0.18). Here k is in the reciprocal axes of the conventional cell.", "Spin–orbit coupling changes the gap by at most a third, and on average narrows the direct gaps by under a third of the least one, so the bands are taken not to be inverted by it."]}, "run_times": {"relaxation_and_ground_state": ["The learned potential PET-MAD, first guess at the structure, which DFT may not use (20 atoms): 14 s on 4 vCPUs (AMD EPYC).", "r²SCAN single point, 4 runs (20 atoms): from 11 s (54 k-points, light settings) to 21 s (120 k-points) on 4 vCPUs (AMD EPYC), summing to 62 s.", "r²SCAN single point, 2 runs (20 atoms): 7 s (54 k-points, spin-polarised, light settings) and 12 s (192 k-points) on 16 vCPUs (AMD EPYC).", "r²SCAN relaxation, 2 runs (20 atoms): 9 s (72 k-points, 2 steps) and 26 s (160 k-points, 14 steps) on 16 vCPUs (AMD EPYC).", "r²SCAN single point with band energies, 2 runs (20 atoms, 90 k-points): 11 s (bands at 40 k-points) and 14 s (bands at 113 k-points) on 16 vCPUs (AMD EPYC).", "r²SCAN single point with band energies (20 atoms, 90 k-points, bands at 17 k-points): 20 s on 4 vCPUs (AMD EPYC).", "r²SCAN+SOC single point with band energies, 2 runs (20 atoms, 54 k-points): 22 s (with a search for the band edges over many further k-points) and 24 s (bands at 17 k-points) on 16 vCPUs (AMD EPYC).", "Together these used 40 vCPU-minutes."]}}